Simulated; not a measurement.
{"formula": "MnV2O6", "space_group": "C2/m", "property": "effective masses", "method": {"name": "r²SCAN+U without spin–orbit coupling or phonons, as the bare bands' conductivity masses, averaged over each edge's carriers at 300 K", "program": "The DFT code and BoltzTraP2 26.3.1", "known_error": "We have no test on magnets, whose masses depend strongly on the functional and the U."}, "notes": ["A carrier's mass is the harmonic mean over directions.", "The distance to the next band is the least at one k-point, among the states within 0.1 eV of the edge.", "A density-of-states mass is that of one band with both spins which would hold as many carriers.", "The moments are held in their order, which a real crystal may have lost at 300 K. Another order, even of nearly the same energy, can halve or double a heavy mass.", "These masses can depend strongly on the U, and with the same U two codes differed by a quarter in one of our tests. Real carriers in such a crystal may hop as small polarons, which are left out.", "Coordinates of k are in the reciprocal axes of the conventional cell.", "The remaining notes are on the crystal's structure and ground state.", "In our tests on oxides of divalent Mn or Ni, the gap in r²SCAN with a U was mostly too narrow, by up to 1.8 eV.", "r²SCAN+U can choose the wrong magnetic order, or give one to a crystal that really has none."], "caution": "Some of these results are doubtful; see the notes after them.", "values": {"electron_mass_mₑ": 2.2, "electron_masses_by_direction_mₑ": {"along b": 1.4, "at 7° from the normal to the bc plane": 2.0, "at 7° from c": 5.8}, "electron_density_of_states_mass_mₑ": 3.9, "effective_density_of_conduction_states_at_300_K_per_cm3": 2e+20, "conduction_bottom_at": "zone-boundary point k = (0, 0, 0.5)", "distance_to_the_next_conduction_band_of_its_spin_eV": 0.1, "distance_to_the_conduction_bottom_of_the_other_spin_eV": 0.19, "hole_mass_mₑ": 1.5, "hole_masses_by_direction_mₑ": {"at 33° from c": 0.83, "at 33° from the normal to the bc plane": 1.3, "along b": 9.6}, "hole_density_of_states_mass_mₑ": 1.4, "effective_density_of_valence_states_at_300_K_per_cm3": 4.3e+19, "valence_top_at": "zone-boundary point k = (1, 0, −0.5)", "distance_to_the_next_valence_band_of_its_spin_eV": 0.87, "distance_to_the_valence_top_of_the_other_spin_eV": 1.71}, "structure": {"cell": {"a": 9.324, "b": 3.505, "c": 6.741, "beta": 112.88}, "sites": [["Mn", "2a", 0, 0, 0], ["V", "4i", 0.1891, 0, 0.6483], ["O", "4i", 0.0328, 0, 0.7125], ["O", "4i", 0.3062, 0, 0.435], ["O", "4i", 0.3439, 0, 0.8837]], "relaxed_in": "r²SCAN+U (U = 1.7 eV on Mn and 1 eV on V)", "starting_structure": "a measured one from the Crystallography Open Database"}, "ground_state": {"method": "r²SCAN+U", "program": "dft", "energy_above_hull_meV_per_atom": 0, "magnetic_order": "ferromagnetic", "kind_of_order_is_decided_in_this_method": false}, "notes_on_the_results": {"notes": ["The gap of these bands, 1.28 eV, is well under HSE06's, 2.19, but HSE06 can overstate the gaps of such compounds, so either may be the nearer.", "The remaining notes are on the crystal's structure and ground state.", "The magnetic order is undecided, since the lowest states are too close to rank with confidence.", "The gap depends on the order: in r²SCAN+U and on the same k-points, another state, with opposed spins and no net moment, has a gap that is 0.29 eV wider."]}, "run_times": {"this_property": ["r²SCAN+U single point with band energies, 5 runs (9 atoms, 450 k-points, spin-polarised): from 10 s (bands at 144 k-points) to 60 s (bands at 320 k-points) on 16 vCPUs, summing to 2.4 min.", "BoltzTraP2, band interpolation and Boltzmann transport (9 atoms, 6 bands, 664 irreducible k-points): 10 s on 4 vCPUs (Intel Xeon).", "Together these used 39 vCPU-minutes."]}}